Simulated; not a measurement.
{"formula": "In2Cr2TiS6", "space_group": "C2/m", "property": "electric field gradients and quadrupole couplings", "method": {"name": "r²SCAN", "program": "dft", "known_error": "In our tests on 74 crystals, none a known magnet or with a U, 83 quadrupole couplings lay typically 10% from the measured ones, but small ones can be far off, and in four salts with nearly degenerate d orbitals Fe's Mössbauer splittings were mostly 1.6 to 3 times too large."}, "notes": ["The gradients are for atoms at rest. Vzz is the tensor's principal value of largest size. A coupling is the size of eQVzz/h, for the isotope's tabulated quadrupole moment Q (Stone, IAEA, INDC(NDS)-0833, 2021). A site's number counts its element's sites in the structure's order.", "Spin–orbit coupling is left out, which can move the gradients at and beside In. In our tests it moved some heavy elements' by next to nothing, and Bi's in Bi₂Se₃ by over half.", "The remaining notes are on the crystal's structure and ground state.", "r²SCAN can choose the wrong magnetic order, or give one to a crystal that really has none."], "caution": "The crystal's structure or ground state is in some doubt; see the notes after the results.", "values": {"sites": {"In": {"Vzz_1e21_V_per_m2": -4.1, "asymmetry": 0.05, "Vzz_axis": "at 40° to its shortest bond (to S)", "isotope": "115In", "quadrupole_coupling_size_MHz": 76.6, "highest_NQR_line_MHz": 12.8}, "Cr": {"Vzz_1e21_V_per_m2": -0.7, "asymmetry": 0.71, "isotope": "53Cr", "quadrupole_coupling_size_MHz": 2.54, "highest_NQR_line_MHz": 1.38}, "Ti": {"Vzz_1e21_V_per_m2": -0.99, "asymmetry": 0.63, "isotope": "49Ti", "quadrupole_coupling_size_MHz": 5.9, "highest_NQR_line_MHz": 1.21}, "S1": {"Vzz_1e21_V_per_m2": -4.3, "asymmetry": 0.13, "isotope": "33S", "quadrupole_coupling_size_MHz": 7.22, "highest_NQR_line_MHz": 3.62}, "S2": {"Vzz_1e21_V_per_m2": 2.37, "asymmetry": 0.79, "isotope": "33S", "quadrupole_coupling_size_MHz": 3.98, "highest_NQR_line_MHz": 2.19}}}, "structure": {"cell": {"a": 6.035, "b": 10.507, "c": 7.619, "beta": 105.29}, "sites": [["In", "4g", 0, 0.1633, 0], ["Cr", "4h", 0, 0.3316, 0.5], ["Ti", "2c", 0, 0, 0.5], ["S", "4i", 0.2766, 0, 0.3168], ["S", "8j", 0.2289, 0.1674, 0.6846]], "relaxed_in": "r²SCAN", "starting_structure": "a calculated one from the Alexandria database"}, "ground_state": {"method": "r²SCAN", "program": "dft", "energy_above_hull_meV_per_atom": 58, "magnetic_order": "antiferromagnetic", "kind_of_order_is_decided_in_this_method": false}, "notes_on_the_results": {"notes": ["By Löwdin's projections, In's p orbital along the axis of Vzz holds 0.38 electrons, and the two across it 0.33 each on average. These counts move charge from anions to cations, so they compare only between sites with like neighbours, and to about 0.03 electron. In our tests an imbalance of under 0.2 electron followed the gradient poorly.", "The gradients are those of the magnetic state, whose order, uneven filling of the orbitals or slight distortion can give a site a gradient or an asymmetry that the structure's symmetry forbids. Where it makes a site's atoms differ, the largest is given. Vzz runs from +2.16 to +2.37 at S2. An NQR line leaves out the hyperfine field of that order, which would split it.", "The remaining notes are on the crystal's structure and ground state.", "In its magnetic order, a distortion strains the crystal by up to 0.2% and shifts atoms by up to 0.01 Å, which is averaged out in the structure that is given.", "Without a U, the gap in r²SCAN of a compound with moments on an open d shell can be several times too narrow."]}, "run_times": {"this_property": ["r²SCAN single point with electric field gradients (22 atoms, 96 k-points, spin-polarised): 67 s on 16 vCPUs (AMD EPYC).", "r²SCAN single point (22 atoms, 96 k-points, spin-polarised): 86 s on 16 vCPUs (AMD EPYC).", "Together these used 41 vCPU-minutes."]}}